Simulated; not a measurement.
{"formula": "Cs2RbAgCl4", "space_group": "Cmcm", "property": "band gap", "method": {"name": "HSE06, without phonons or spin–orbit coupling, but for the values that name the coupling", "program": "dft"}, "values": {"band_gap_eV": 4.57, "gap_type": "direct", "valence_top_at": "Γ", "conduction_bottom_at": "Γ", "least_direct_gap_eV": 4.57, "band_gap_with_spin_orbit_eV": 4.54}, "structure": {"cell": {"a": 4.551, "b": 14.707, "c": 16.972}, "sites": [["Cs", "8f", 0, 0.3545, 0.0563], ["Rb", "4c", 0, 0.0984, 0.25], ["Ag", "4c", 0, 0.828, 0.25], ["Cl", "4a", 0, 0, 0], ["Cl", "4c", 0, 0.4211, 0.25], ["Cl", "8f", 0, 0.2932, 0.6398]], "relaxed_in": "r²SCAN+rVV10", "starting_structure": "a calculated one from the Alexandria database"}, "ground_state": {"method": "r²SCAN+rVV10", "program": "dft", "energy_above_hull_meV_per_atom": 75, "band_gap_eV": 3.55, "magnetic_order": "none"}, "notes_on_the_results": {"notes": ["The gap with spin–orbit coupling is HSE06's, less the 0.03 eV that the coupling takes from the gap in r²SCAN on this structure."], "on_the_method": {"known_error": "In our tests on ten ionic halides to which it gave 4 to 6 eV, HSE06 was 1.1 to 2.6 eV narrower than the measured band gap."}}, "run_times": {"this_property": ["HSE06 single point with band energies (16 atoms, 12 k-points, bands at 3 k-points): 32 s on 16 vCPUs (Intel Xeon).", "r²SCAN single point, 2 runs (16 atoms): 30 s (20 k-points) and 46 s (80 k-points) on 4 vCPUs (Intel Xeon).", "r²SCAN single point with band energies (16 atoms, 20 k-points, bands at 28 k-points): 8 s on 16 vCPUs (Intel Xeon).", "r²SCAN single point with band energies (16 atoms, 20 k-points, bands at 8 k-points): 27 s on 4 vCPUs (Intel Xeon).", "r²SCAN+SOC single point with band energies (16 atoms, 20 k-points, with a search for the band edges over many further k-points): 30 s on 16 vCPUs (Intel Xeon).", "Together these used 26 vCPU-minutes.", "Of these, the runs added for a study of the band edges with spin–orbit coupling (methods run: r²SCAN, r²SCAN+SOC) used 17 vCPU-minutes.", "A calculation may also rest on runs that weren't added for it."]}}